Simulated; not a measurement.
{"material": "amorphous SiO₂/largely crystalline HfO₂ with an oxide layer of 75% Pb and 25% Sc", "family": "dipole layers between amorphous silica and largely crystalline hafnia", "design": {"dopant": "Sc", "codopant": "Pb", "share": 75}, "added_cations_1e14_per_cm2": {"Pb": 5.44, "Sc": 1.81}, "method": "Learned potentials made this structure. NEP89 quenched the two films, and PET-MAD relaxed them, and then, with every mass set to 25 u, melted the middle of the stack at 5000 K, held it at 3200 K for 4.5 ps, cooled it to 1400 K in 9 ps and then to 100 K, and relaxed it. r²SCAN at 500 eV (PAW, Γ point, dipole correction) then relaxed it for up to 12 steps, towards 0.12 eV/Å. Atoms tagged 0 stayed where the potentials put them, and those tagged 2 moved as one body. The undoped stacks' and crystalline oxides' values were calculated beforehand in the DFT code, with the same PAW files. A threshold shift is the vacuum step of a blank, which is the same stack with a layer of HfO₂, less this stack's.", "check_against_measurements": "This method missed its check: for six elements, differences between mean shifts were 0.32 V off, where 0.25 was allowed and predicting no change gives 0.44. That supports a large change's direction, and not its size. The other quantities are unchecked. No measured shift was compared for Pb. Measured with Sc alone, in other stacks: −0.05 V for a whole film of its oxide, with fixed charge taken out (Adachi et al., ECS Transactions 11(4), 157, 2007).", "limits": "There is no silicon channel, gate metal or fixed charge, and the layer was put at the interface by hand. The potentials have no explicit long-range electrostatics. PET-MAD's energies favour large dipoles more than r²SCAN's do, so it probably exaggerates differences between layers. The slab's free faces can set its gap. The melt's height is fixed by an assumed volume for each oxide, which the added thickness mostly repeats.", "note": "This is one small glass. Its step scatters from glass to glass by 0.6 to 1.2 V, depending on the layer, so only the mean of many is a prediction. A state's shares are as the DFT code divides it among the atoms, and another division would give other shares.", "zero_of_the_shifts": "The blank only adds HfO₂ to HfO₂, which should shift nothing, yet its vacuum step lies 0.26 ± 0.05 V from that of the stack with no layer, for an unknown cause. So the zero of these shifts is unsure by about that much, and those from the blank were mostly more negative than the measured ones.", "threshold_shift_of_all_cells_V": {"mean": -0.781, "standard_error": 0.069, "cells": 127, "mean_from_the_stack_with_no_layer": -0.507}, "r2SCAN": {"vacuum_step_hafnia_less_silica_eV": -0.906, "slab_gap_eV": 3.972, "highest_filled_state_shares": {"O": 0.81, "Si": 0.0, "Hf": 0.05, "Pb": 0.14, "Sc": 0.0}, "lowest_empty_state_shares": {"O": 0.43, "Si": 0.0, "Hf": 0.15, "Pb": 0.41, "Sc": 0.01}, "threshold_shift_V": -0.919, "largest_force_left_eV_per_angstrom": 0.184, "dopants": {"Pb": {"effective_coordination_number": 3.92, "oxygen_bond_angstrom": 2.385, "share_of_its_oxygens_on_Si": 0.05, "share_of_its_oxygens_on_Hf": 0.95}, "Sc": {"effective_coordination_number": 4.48, "oxygen_bond_angstrom": 2.059, "share_of_its_oxygens_on_Si": 0.62, "share_of_its_oxygens_on_Hf": 0.62}}, "Si_O_Si_bridges": 44, "oxygens_on_one_Si": 8, "O_O_bonds": 0}, "structure_from_the_learned_potentials": {"cell_angstrom": [10.5, 10.5, 29.0], "elements": "O Si O O O O O O Si Si O O O Si O O O Si O O Si O O O Si Si O Si Si Si Si O O O O O O Si Si O Si O Si O O O O O Si Si O O O Si O O O Si O O Si O Si O O Si Si O O O O O Hf O O O Hf O O O O O O O O O Hf O Hf O O O O O O O Hf O O O O O Hf O Hf O O O Hf O Hf Hf Hf O O O Hf O Hf Hf O O O Hf Hf O Hf O Hf O O Hf O O O Hf O Hf Hf Hf O Hf O O O O Pb Pb O O O O Sc Pb O O Pb Pb Sc O Pb", "tags": "11000011000111110101000110110001100010001001010111000100100101010110100021211122221122221212212211122111121222221212111121122122212211111212211111111111111111111", "positions_angstrom": [[9.89, 5.046, 12.328], [0.673, 1.261, 9.111], [7.84, 9.416, 5.582], [8.157, 5.403, 7.371], [1.144, 0.239, 5.828], [3.814, 4.537, 5.569], [7.247, 8.759, 9.972], [6.86, 0.848, 9.591], [5.002, 1.686, 6.104], [2.759, 5.348, 6.531], [5.724, 2.92, 5.358], [4.459, 1.05, 12.07], [4.854, 9.718, 10.239], [4.375, 9.895, 11.79], [7.279, 4.73, 11.533], [5.51, 6.443, 12.523], [7.448, 3.324, 8.879], [8.745, 5.437, 11.28], [1.737, 1.59, 7.95], [2.921, 9.228, 12.102], [8.158, 5.497, 5.743], [0.932, 2.723, 5.63], [3.029, 6.828, 5.95], [9.162, 5.086, 9.744], [8.492, 8.541, 10.982], [9.995, 9.21, 8.634], [9.852, 8.62, 10.1], [1.31, 2.012, 11.208], [6.322, 9.556, 6.148], [4.019, 7.942, 6.566], [8.679, 4.283, 8.421], [5.224, 5.602, 9.983], [8.412, 7.02, 11.55], [1.177, 5.092, 6.43], [6.14, 9.698, 7.765], [0.122, 8.522, 5.585], [1.548, 0.611, 10.366], [4.744, 5.787, 8.428], [5.435, 4.437, 5.812], [9.903, 0.354, 8.683], [5.721, 5.178, 11.51], [5.652, 0.36, 5.487], [0.051, 3.935, 6.208], [4.899, 3.888, 12.154], [9.838, 3.474, 7.603], [5.07, 2.673, 9.974], [8.956, 8.503, 7.621], [2.391, 7.364, 14.104], [1.86, 8.719, 13.26], [6.262, 2.224, 8.978], [4.578, 7.365, 8.002], [5.369, 8.294, 5.734], [9.338, 4.465, 5.254], [5.702, 7.669, 13.57], [8.583, 6.984, 5.343], [2.973, 9.179, 6.475], [0.294, 2.586, 10.039], [1.333, 9.26, 6.432], [5.412, 1.902, 7.649], [2.72, 2.842, 11.331], [9.041, 8.372, 5.999], [5.363, 9.076, 12.817], [1.845, 1.586, 6.331], [7.142, 7.777, 14.367], [5.596, 4.886, 7.375], [4.32, 2.555, 11.377], [6.245, 9.856, 9.371], [3.397, 1.702, 5.921], [8.474, 9.514, 12.245], [3.217, 5.222, 8.114], [0.969, 8.95, 7.989], [6.674, 5.241, 5.114], [6.514, 7.856, 23.46], [9.873, 6.868, 14.878], [10.47, 6.118, 23.833], [9.125, 6.056, 20.294], [8.154, 0.33, 16.808], [7.82, 0.984, 18.716], [2.412, 9.614, 23.88], [5.217, 9.605, 23.83], [2.73, 4.358, 22.056], [0.011, 4.37, 21.87], [4.253, 9.635, 20.219], [6.616, 6.56, 19.445], [2.412, 6.108, 23.874], [7.986, 0.86, 22.069], [6.512, 0.857, 23.456], [7.658, 9.61, 23.886], [8.342, 7.704, 19.426], [0.017, 0.861, 21.873], [6.516, 9.768, 16.385], [10.462, 2.621, 23.824], [2.736, 0.859, 22.065], [10.271, 7.6, 18.629], [5.267, 7.851, 21.872], [7.989, 7.864, 22.076], [2.681, 1.584, 18.555], [1.882, 5.856, 16.732], [9.291, 9.545, 20.233], [5.26, 4.356, 21.864], [2.406, 2.613, 23.875], [4.796, 1.178, 18.273], [5.948, 0.63, 19.76], [9.432, 2.675, 20.238], [0.894, 10.386, 16.099], [0.019, 7.875, 21.88], [2.538, 0.416, 16.934], [7.983, 4.365, 22.063], [3.85, 6.108, 22.347], [7.653, 2.61, 23.875], [9.101, 6.114, 22.36], [1.263, 4.362, 23.453], [2.978, 7.332, 16.099], [5.266, 0.852, 21.869], [1.471, 0.298, 19.588], [5.215, 6.101, 23.825], [5.08, 7.801, 19.656], [1.693, 9.981, 14.258], [10.307, 6.79, 16.845], [1.104, 3.732, 16.576], [5.211, 2.609, 23.822], [7.946, 2.068, 16.047], [1.343, 8.377, 16.536], [1.268, 7.864, 23.463], [1.263, 0.862, 23.458], [4.007, 6.074, 20.185], [3.852, 9.609, 22.352], [7.658, 6.107, 23.884], [9.096, 2.614, 22.35], [1.289, 4.333, 14.588], [10.468, 9.622, 23.844], [3.847, 2.61, 22.346], [3.562, 2.839, 20.079], [6.313, 2.698, 20.054], [6.678, 9.138, 19.364], [6.366, 7.891, 16.442], [0.547, 1.937, 15.512], [6.508, 4.358, 23.452], [10.044, 0.864, 19.558], [9.105, 9.614, 22.364], [2.737, 7.861, 22.068], [4.97, 4.214, 19.732], [0.781, 2.48, 18.311], [10.039, 4.862, 17.226], [0.439, 8.096, 12.784], [2.946, 3.131, 17.081], [0.474, 4.652, 19.754], [9.205, 1.892, 14.017], [0.738, 1.885, 12.684], [4.847, 7.419, 14.977], [4.554, 7.694, 17.534], [10.013, 0.032, 17.624], [9.098, 8.539, 13.837], [2.382, 2.29, 14.106], [8.171, 7.441, 17.255], [9.326, 10.12, 15.099], [5.118, 2.584, 16.455], [1.401, 8.5, 19.874], [0.603, 5.975, 13.592], [5.527, 4.226, 17.842], [7.916, 3.461, 18.564]]}, "structure_after_r2SCAN": {"cell_angstrom": [10.5, 10.5, 29.0], "elements": "O Si O O O O O O Si Si O O O Si O O O Si O O Si O O O Si Si O Si Si Si Si O O O O O O Si Si O Si O Si O O O O O Si Si O O O Si O O O Si O O Si O Si O O Si Si O O O O O Hf O O O Hf O O O O O O O O O Hf O Hf O O O O O O O Hf O O O O O Hf O Hf O O O Hf O Hf Hf Hf O O O Hf O Hf Hf O O O Hf Hf O Hf O Hf O O Hf O O O Hf O Hf Hf Hf O Hf O O O O Pb Pb O O O O Sc Pb O O Pb Pb Sc O Pb", "tags": "11000011000111110101000110110001100010001001010111000100100101010110100021211122221122221212212211122111121222221212111121122122212211111212211111111111111111111", "positions_angstrom": [[9.893, 5.099, 12.306], [0.657, 1.283, 9.106], [7.84, 9.416, 5.582], [8.157, 5.403, 7.371], [1.144, 0.239, 5.828], [3.814, 4.537, 5.569], [7.241, 8.749, 9.929], [6.879, 0.858, 9.579], [5.002, 1.686, 6.104], [2.759, 5.348, 6.531], [5.724, 2.92, 5.358], [4.486, 1.132, 12.04], [4.863, 9.77, 10.224], [4.377, 9.981, 11.768], [7.269, 4.767, 11.542], [5.516, 6.51, 12.54], [7.448, 3.324, 8.879], [8.734, 5.468, 11.272], [1.737, 1.59, 7.95], [2.896, 9.384, 12.015], [8.158, 5.497, 5.743], [0.932, 2.723, 5.63], [3.029, 6.828, 5.95], [9.147, 5.102, 9.736], [8.474, 8.555, 10.957], [9.995, 9.21, 8.634], [9.846, 8.622, 10.093], [1.294, 2.127, 11.159], [6.322, 9.556, 6.148], [4.019, 7.942, 6.566], [8.679, 4.283, 8.421], [5.224, 5.638, 9.985], [8.395, 7.044, 11.523], [1.177, 5.092, 6.43], [6.14, 9.698, 7.765], [0.122, 8.522, 5.585], [1.503, 0.677, 10.392], [4.744, 5.787, 8.428], [5.435, 4.437, 5.812], [9.903, 0.354, 8.683], [5.719, 5.246, 11.523], [5.652, 0.36, 5.487], [0.051, 3.935, 6.208], [4.88, 3.956, 12.141], [9.838, 3.474, 7.603], [5.1, 2.729, 9.959], [8.956, 8.503, 7.621], [2.392, 7.641, 14.037], [1.821, 8.946, 13.173], [6.269, 2.228, 8.973], [4.578, 7.365, 8.002], [5.369, 8.294, 5.734], [9.338, 4.465, 5.254], [5.705, 7.755, 13.588], [8.583, 6.984, 5.343], [2.973, 9.179, 6.475], [0.288, 2.654, 9.961], [1.333, 9.26, 6.432], [5.412, 1.902, 7.649], [2.733, 2.912, 11.22], [9.041, 8.372, 5.999], [5.318, 9.147, 12.82], [1.845, 1.586, 6.331], [7.149, 7.92, 14.345], [5.596, 4.886, 7.375], [4.326, 2.623, 11.346], [6.251, 9.87, 9.366], [3.397, 1.702, 5.921], [8.414, 9.57, 12.178], [3.217, 5.222, 8.114], [0.969, 8.95, 7.989], [6.674, 5.241, 5.114], [6.464, 8.32, 23.276], [9.876, 7.056, 14.748], [10.42, 6.582, 23.65], [8.809, 6.506, 20.089], [8.101, 0.529, 16.671], [7.805, 1.363, 18.555], [2.362, 10.078, 23.697], [5.167, 10.069, 23.646], [2.68, 4.822, 21.873], [-0.039, 4.833, 21.686], [4.137, 10.125, 19.987], [6.583, 7.401, 18.477], [2.363, 6.572, 23.691], [7.936, 1.323, 21.886], [6.462, 1.321, 23.273], [7.608, 10.074, 23.703], [8.409, 8.238, 19.208], [-0.033, 1.324, 21.69], [6.435, 9.958, 16.445], [10.412, 3.085, 23.64], [2.686, 1.323, 21.882], [10.361, 7.814, 18.61], [5.217, 8.314, 21.688], [7.939, 8.327, 21.892], [2.706, 1.914, 18.385], [1.883, 6.16, 16.689], [9.328, 9.989, 20.038], [5.21, 4.819, 21.68], [2.356, 3.077, 23.692], [4.821, 1.62, 18.11], [5.97, 1.118, 19.642], [9.378, 3.147, 20.032], [0.855, 10.721, 15.955], [-0.031, 8.339, 21.697], [2.51, 0.737, 16.791], [7.933, 4.829, 21.88], [3.801, 6.572, 22.163], [7.604, 3.074, 23.692], [9.051, 6.577, 22.176], [1.213, 4.826, 23.27], [2.959, 7.639, 16.034], [5.216, 1.316, 21.685], [1.46, 0.702, 19.45], [5.166, 6.565, 23.642], [5.034, 8.375, 19.462], [1.619, 10.241, 14.121], [10.308, 7.172, 16.725], [1.093, 4.096, 16.462], [5.161, 3.072, 23.639], [7.838, 2.262, 15.891], [1.284, 8.703, 16.41], [1.218, 8.327, 23.28], [1.213, 1.326, 23.274], [4.163, 6.543, 19.999], [3.802, 10.073, 22.168], [7.608, 6.57, 23.701], [9.046, 3.078, 22.166], [1.368, 4.642, 14.48], [10.418, 10.085, 23.661], [3.797, 3.073, 22.162], [3.52, 3.236, 19.919], [6.321, 3.177, 19.885], [6.685, 9.649, 19.608], [6.36, 8.06, 16.499], [0.511, 2.28, 15.406], [6.458, 4.822, 23.268], [10.046, 1.323, 19.377], [9.055, 10.078, 22.18], [2.687, 8.325, 21.885], [4.901, 4.595, 19.552], [0.778, 2.853, 18.189], [9.993, 5.212, 17.072], [0.416, 8.286, 12.694], [2.939, 3.459, 16.935], [0.35, 5.082, 19.54], [9.136, 2.187, 13.907], [0.708, 2.131, 12.628], [4.862, 7.502, 15.0], [4.341, 8.215, 17.451], [9.997, 0.388, 17.489], [9.053, 8.737, 13.83], [2.369, 2.602, 14.024], [8.447, 8.173, 16.996], [9.293, 10.414, 14.978], [5.106, 3.006, 16.267], [1.479, 8.937, 19.648], [0.603, 6.218, 13.456], [5.512, 4.662, 17.678], [7.878, 3.794, 18.262]]}, "run_times": ["melt and quench of 2 cells with the learned potential PET-MAD, 64 runs (161 atoms): 2,574 to 8,389 s each on 4 vCPUs (AMD EPYC, Intel Xeon).", "r²SCAN relaxation, 128 runs (161 atoms): 114 to 1,259 s each on 16 vCPUs (AMD EPYC, Intel Xeon).", "HSE06 single point, 4 runs (161 atoms): 429 to 962 s each on 16 vCPUs (AMD EPYC, Intel Xeon)."]}